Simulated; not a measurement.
{"step": "CH3CH(CH2)NC* + O* → CH3C(CH2)NC* + OH*", "face": "Ni(111)", "about": "Part of a network of reactions for the thermal atomic layer deposition of Ni on itself. The slab was cut from the crystal at rev-vdW-DF2's lattice (a = 3.497 Å), and is 6.1 Å thick, with its lowest 50% of atoms held. It's a magnet in rev-vdW-DF2, with up to 0.7 μB on an atom, and the learned potentials that proposed its structures take no spin. In rev-vdW-DF2's tests of this slab with Cl, CO and an adatom, a finer k-mesh than the energies' moved an energy of adsorption by up to 0.01 eV (0.8%), a wider cell (where the site was the same) by 0.007 eV (0.4%), and more held layers by 0.01 eV (0.6%), where the percentages are of those energies' mean size. r²SCAN+rVV10 makes the clean slab a stronger magnet than rev-vdW-DF2 does (0.81 μB an atom against 0.65), and can stand apart on it: counted from CH₄ and H₂, it puts a C atom 0.48 eV higher, against at most 0.13 on the pure metals without spin.", "method": "Plane-wave PAW DFT in our DFT code. rev-vdW-DF2 made the structures and vibrations, from starts that learned potentials proposed, and r²SCAN+rVV10, optB88-vdW and RPBE are single points on those structures. optB88-vdW is close kin to rev-vdW-DF2, so their agreement shows little, and RPBE has no dispersion, so it binds large fragments too weakly. A star marks what is adsorbed. Each fragment is alone in its cell on a clean face, where a film that grows is crowded and rough. Energies are electronic, with no zero-point energy unless they say so. The slab is Ni64, with its lowest 32 atoms held, in a cell of 0.85 nm² by 25 Å, with a dipole correction. Its k-mesh is 2×2 shifted for structures and 3×3 shifted for energies, which are extrapolated from a Gaussian smearing of 0.2 eV. Each energy had a search for lower electronic states. rev-vdW-DF2's also tested for a magnet, and the other methods have spin only where it found one. Wavenumbers are with the slab held still, so by the reduced mass the stretch of a bond to one of its atoms is too low, by up to about half where that atom is much the lighter. Reactants and products are each at their lowest found, and apart, from runs that aren't among those timed here. Atoms count as bonded within 1.22 times the sum of their covalent radii plus 0.1 Å, and hollows of different stacking aren't told apart.", "search": "The learned potential PET-MAD began 18 scans and 40 guesses with the bonds half made, and refined the lowest, which it also tried at 24 other places. Another learned potential climbed from 32 copies of the lowest tops. DFT tried 3 of the lowest paths, and a lower one may exist. Moves between sites and conformers are taken to be faster than the step. One calculator jumped between all these structures, which is the likely cause of any warning on its trajectory's energy.", "known_errors": ["Against 15 barriers of small molecules on Ru, Rh, Ir and NiAl, derived from measurements (three are those of functionals that match molecular beams, one of them RPBE), the mean absolute error was 0.41 eV (46% of the mean size) in rev-vdW-DF2, 0.50 (55%) in r²SCAN+rVV10, 0.35 (39%) in optB88-vdW and 0.16 (18%) in RPBE. On average rev-vdW-DF2 put the 7 from the gas 0.56 eV (77%) too low, the 5 splittings on the surface 0.29 eV (31%) too low and the 3 recombinations 0.28 eV (22%) too high. In rev-vdW-DF2, 29 differences between them of over 0.2 eV (0.87 on average) were 58% off, and 86% had the right sign. So rev-vdW-DF2 missed our pass mark (0.2 eV and 25%, with differences under 50% off and 85% right in sign). RPBE met it. Trends between faces are barely tested. No measured case had a halogen, a precursor or a large ligand, or was on Mo or a silicide.", "A random 162 steps were searched again on PET-MAD alone, about three times as hard and from another seed. In rev-vdW-DF2 its top was over 0.1 eV lower (about 14% of a typical barrier) in 24, and that much higher in 11. Only 10 of the lower ones were converged saddles that lead to the products, and those were at most 0.5 eV lower.", "As a test of the program alone, VASP made r²SCAN+rVV10 single points on the same structures for 1099 steps of smaller fragments without spin. Its barriers differed from our DFT code's by a mean 0.004 eV (0.6% of their mean size), and by at most 0.03."], "outcome": "The top is a saddle that was converged on DFT's forces, with a negative curvature along its mode. DFT relaxations from its two sides gave the structures before and after it. Those could stop at 0.05 eV/Å, so either may be a shelf and no true minimum.", "top_above_the_reactants_eV": {"rev-vdW-DF2": 0.93, "r²SCAN+rVV10": 0.89, "optB88-vdW": 1.0, "RPBE": 0.97, "range": "0.11 eV, 12% of their mean size (0.11 eV without RPBE)"}, "reaction_energy_eV": {"rev-vdW-DF2": -0.08, "r²SCAN+rVV10": -0.4, "optB88-vdW": 0.01, "RPBE": 0.19, "range": "0.59 eV, 347% of their mean size (0.41 eV without RPBE)", "signs": "differ, but only by RPBE's"}, "rates": {"about": "By transition-state theory, at kT/h over the highest in free energy of the top and the two sides, with no tunnelling, diffusion or count of equivalent paths. Where two fragments meet, a constant is per site, and is to be multiplied by both coverages. The adsorbate's atoms vibrate harmonically on a rigid slab, with imaginary modes and those under 50 cm⁻¹ raised to that, which understates the entropy of what is loosely bound.", "°C": [200, 300, 400], "forward": {"rev-vdW-DF2_zero_point_change_to_the_top_eV": -0.15, "rev-vdW-DF2_prefactor_over_the_top_at_300_°C_per_s": "3.2e+12", "log10_rate_constant_per_s": {"rev-vdW-DF2": [4.2, 5.7, 6.7], "r²SCAN+rVV10": [4.6, 6.0, 7.0], "optB88-vdW": [3.4, 5.1, 6.2], "RPBE": [3.7, 5.3, 6.4], "range": [1.2, 0.9, 0.8], "range_without_RPBE": [1.2, 0.9, 0.8]}}, "backward": {"rev-vdW-DF2_zero_point_change_to_the_top_eV": -0.11, "rev-vdW-DF2_prefactor_over_the_top_at_300_°C_per_s": "3.8e+12", "log10_rate_constant_per_s": {"rev-vdW-DF2": [3.0, 4.7, 5.8], "r²SCAN+rVV10": [0.1, 2.3, 3.8], "optB88-vdW": [3.3, 4.9, 6.0], "RPBE": [5.5, 6.7, 7.6], "range": [5.4, 4.4, 3.8], "range_without_RPBE": [3.2, 2.6, 2.2]}}}, "in_rev-vdW-DF2": {"apart": {"CH3CH(CH2)NC*": "C to 3 Ni; C to 1 Ni", "O*": "O to 3 Ni", "CH3C(CH2)NC*": "C to 3 Ni; N to 1 Ni; C to 1 Ni; C to 2 Ni", "OH*": "O to 3 Ni"}, "along_the_path": {"before": {"eV_against_the_top_on_the_structures_mesh": -0.82, "parting_C3–H4_Å": 1.11, "forming_H4–O12_Å": 2.55, "bonded": "C to 3 Ni; C to 2 Ni; O to 3 Ni"}, "top": {"eV_against_the_top_on_the_structures_mesh": 0.0, "parting_C3–H4_Å": 1.38, "forming_H4–O12_Å": 1.22, "bonded": "C to 3 Ni; C to 1 Ni; O to 3 Ni"}, "after": {"eV_against_the_top_on_the_structures_mesh": -0.7, "parting_C3–H4_Å": 2.87, "forming_H4–O12_Å": 0.97, "bonded": "C to 3 Ni; C to 2 Ni; O to 3 Ni"}}, "at_the_top": {"bonds_to_the_slab_Å": {"C1–Ni(s)": [1.87, 1.89, 1.99], "C5–Ni(s)": [2.0], "O12–Ni(s)": [1.87, 1.92, 1.94]}, "own_bonds_Å": {"C1–N2": 1.26, "N2–C3": 1.39, "C3–H4": 1.38, "C3–C5": 1.49, "C3–C8": 1.52, "H4–O12": 1.22}, "bader_charge_e": -1.14, "bader_charges_e": {"C1": 0.33, "N2": -1.18, "C3": 0.31, "C5": -0.16, "C8": 0.04, "O12": -0.95}, "work_function_eV": {"clean": 5.33, "with_it": 4.73}, "d_band_centre_of_the_bonded_atoms_when_clean_eV": -1.46, "moment_of_the_cell_μB": {"clean": 41.45, "with_it": 39.98}, "largest_move_of_a_slab_atom_Å": 0.22, "wavenumbers_cm-1": "1449i 107 132 140 195 201 269 290 335 368 379 397 452 512 563 603 616 826 896 959 1006 1063 1130 1170 1207 1281 1351 1360 1429 1438 1537 2851 2934 2997 3003 3034", "structure_Å": "C1 0.00 0.00 1.30; N2 0.17 -0.38 2.49; C3 0.59 -1.65 2.88; H4 1.80 -1.62 2.22; C5 -0.09 -2.79 2.20; H6 0.22 -3.76 2.62; H7 -1.20 -2.69 2.29; C8 0.95 -1.82 4.34; H9 1.51 -2.74 4.49; H10 1.55 -0.97 4.69; H11 0.04 -1.87 4.96; O12 2.56 -1.52 1.26; Ni(s) -1.19 -0.72 0.02; Ni(s) 1.35 -0.68 0.00; Ni(s) 0.08 1.44 0.11; Ni(s) 0.05 -2.90 0.21; Ni(s) 2.57 -2.92 0.03; Ni(s) 3.85 -0.69 0.10"}}, "run_times": ["a search for a fragment's poses with the learned potential PET-MAD (75 atoms): 634 s on 16 vCPUs (Intel Xeon).", "a search for a step's saddles with the learned potential PET-MAD (76 atoms): 1,485 s on 16 vCPUs (AMD EPYC).", "rev-vdW-DF2 search for a saddle and its ends in our DFT code, with the learned potential PET-MAD choosing the steps (76 atoms): 2,003 s on 16 vCPUs (AMD EPYC).", "rev-vdW-DF2 relaxation of a slab in our DFT code (64 atoms): 78 s on 16 vCPUs (AMD EPYC).", "rev-vdW-DF2 single point on a slab in our DFT code, with a search for lower electronic states, 3 runs (64 to 76 atoms): 123 to 1,002 s each on 16 vCPUs (AMD EPYC, Intel Xeon).", "r²SCAN+rVV10 single point on a slab in our DFT code, with a search for lower electronic states, 2 runs (64 to 76 atoms): 859 to 1,181 s each on 16 vCPUs (AMD EPYC, Intel Xeon).", "optB88-vdW single point on a slab in our DFT code, with a search for lower electronic states, 2 runs (64 to 76 atoms): 189 to 463 s each on 16 vCPUs (AMD EPYC, Intel Xeon).", "RPBE single point on a slab in our DFT code, with a search for lower electronic states, 2 runs (64 to 76 atoms): 187 to 293 s each on 16 vCPUs (Intel Xeon).", "searches for saddles and their ends with a learned potential, and not DFT (76 atoms): 11 s on one shared H100.", "rev-vdW-DF2 force constants of an adsorbate by finite differences in our DFT code, 2 runs (76 atoms): 704 to 1,148 s each on 16 vCPUs (AMD EPYC, Intel Xeon)."]}